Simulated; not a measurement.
{"formula": "Mn2Pd2Pt", "space_group": "Immm", "property": "altermagnetism and spin splitting", "method": {"name": "r²SCAN", "program": "dft", "known_error": "Its classing of a given order agreed with a second analysis for all 137 antiferromagnets in our tests, so it is as sure as the calculated order and structure."}, "notes": ["The values leave out spin–orbit coupling.", "The remaining notes are on the crystal's structure and ground state.", "r²SCAN can give a metal moments that are too large, or that the real one lacks, and can choose the wrong order.", "r²SCAN's large moments on Mn made several metals' volumes over 5% too large in our tests."], "caution": "The crystal's structure or ground state is in some doubt; see the notes after the results.", "structure": {"cell": {"a": 2.834, "b": 3.664, "c": 14.277}, "sites": [["Mn", "4i", 0, 0, 0.3983], ["Pd", "4i", 0, 0, 0.1959], ["Pt", "2a", 0, 0, 0]], "relaxed_in": "r²SCAN", "starting_structure": "a calculated one from the Alexandria database"}, "values": {"is_altermagnet": false, "largest_spin_moment_within_a_sphere_μB": 4.08}, "ground_state": {"method": "r²SCAN", "program": "dft", "energy_above_hull_meV_per_atom": 35, "magnetic_order": "antiferromagnetic"}, "notes_on_the_results": {"notes": ["In the calculated order, spins are opposed in all of the Mn–Mn pairs at 2.83 Å and in all at 2.90 Å. The real crystal's pattern can be another.", "It isn't an altermagnet, since a translation takes one spin's atoms to the other's, which makes the two spins' bands the same at every k-point. None of the orders that were searched is one.", "The remaining notes are on the crystal's structure and ground state.", "In its magnetic order, a distortion shifts atoms by up to 0.02 Å, which is averaged out in the structure that is given."]}}